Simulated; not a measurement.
{"formula": "KBa4Cl10", "space_group": "C2/m", "property": "magnetic ground state among collinear orders", "method": {"name": "r²SCAN+rVV10", "program": "dft", "known_error": "On insulators without a U in our tests, it told rightly whether a magnet has a net moment or is an antiferromagnet in 124 of 135, missed measured ordered moments by 0.4 μB on average, and gave an order to 9 of 22 that really have none. Its competing phases and elements may have used any of our builds. Put on one zero, their energies agreed within 0.13 meV per atom in nine of ten, but about one magnetic run in fifty ended in another state."}, "notes": ["The moments are spins alone, and a site's is that within a sphere whose radius is about 0.4 of its atom's shortest bond.", "A label such as Cl1 counts that element's sites, in the structure's order.", "Where the moments lie on non-metals, the gap in r²SCAN+rVV10 can be far narrower than a hybrid functional's."], "caution": "Some of these results are doubtful; see the notes after them.", "values": {"magnetic_order": "ferromagnetic", "kind_of_order_is_decided_in_this_method": false, "net_moment_μB_per_formula_unit": 1.0, "magnetisation_T": 0.024, "site_moments_μB": {"Cl1": 0.06, "Cl4": 0.4}, "list_of_orders_from_another_structure_or_filling": [{"order": "spins opposed in none of the Cl4–Cl4 pairs at 3.51 Å and all at 18.94 Å", "energy_meV_per_magnetic_atom": 0.0}, {"order": "parallel spins", "energy_meV_per_magnetic_atom": 0}, {"order": "spins opposed in 1/3 of the Cl4–Cl4 pairs at 3.51 Å and all at 18.94 Å", "energy_meV_per_magnetic_atom": 5.8}, {"order": "spins opposed in 1/3 of the Cl4–Cl4 pairs at 3.51 Å and none at 18.94 Å", "energy_meV_per_magnetic_atom": 5.9}]}, "structure": {"cell": {"a": 8.786, "b": 5.286, "c": 20.655, "beta": 93.88}, "sites": [["K", "2a", 0, 0, 0], ["Ba", "4i", 0.1806, 0, 0.6017], ["Ba", "4i", 0.458, 0, 0.1952], ["Cl", "4i", 0.1132, 0, 0.1451], ["Cl", "4i", 0.1633, 0, 0.4488], ["Cl", "4i", 0.1978, 0, 0.7543], ["Cl", "4i", 0.3795, 0, 0.0406], ["Cl", "4i", 0.4754, 0, 0.3477]], "relaxed_in": "r²SCAN+rVV10", "starting_structure": "a calculated one from the Alexandria database"}, "ground_state": {"method": "r²SCAN+rVV10", "program": "dft", "energy_above_hull_meV_per_atom": 67}, "notes_on_the_results": {"notes": ["By their coarse meshes of k-points, the list's energies can be several meV off.", "The runs in the list of orders had another structure, spin state or filling of the orbitals than the ground state, so their energies don't measure the coupling of its spins.", "The crystal's relaxation began in space group R-3m with 15 atoms in the primitive cell, and didn't keep that symmetry.", "The magnetic order is undecided, since the lowest states are too close to rank with confidence. One of them has opposed spins and no net moment, and the values are for another.", "No state is clearly lower than this one, of those found from nine collinear starts. The list's distances and energies, per magnetic atom, are from rougher runs with fewer k-points, on the structure to which parallel spins first relaxed. With the two compared states relaxed and with the full k-points, the best other state (spins opposed in 2/3 of the pairs at 3.51 Å and all at 18.94 Å) lies 0.1 meV per magnetic atom lower. That is so slight that parallel spins are shown by convention. The list leaves out further states, from +7.4 up. The atoms that count as magnetic here are 1/5 of the Cl.", "Parallel spins gain 199 meV per magnetic atom by a distortion that changes the crystal's symmetry, to which an opposed order led, and the comparison allows for that."]}}